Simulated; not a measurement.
{"formula": "NiAg3Au12", "space_group": "P4/mmm", "property": "orbital make-up of the electronic states", "method": {"name": "r²SCAN, with Löwdin's projections of the states", "program": "our DFT code", "known_error": "In our tests on 61 crystals, our DFT code and VASP agreed within 0.05 eV on a centre and 1 point on a share nine times in ten, but another choice of orbitals often changes a share by 10 to 60% of itself, and typically moves a centre by 0.1 eV, or by 0.3 for an early metal's d and 0.7 for a metal's p."}, "notes": ["Our DFT code projects the states on free atoms' orbitals, made orthogonal by Löwdin's method, and our own script averages over energy, so counts and shares are approximate.", "A shell's centre is the mean energy of the middle 80% of its filled states, over all its element's atoms, and its marks are the means around their 10% and 90% points. Its count includes its share of the bonds, so a formally empty shell has one too.", "Energies are from the Fermi level, and states are counted down to −12 eV. A shell may have gaps between its marks, so its centre is a mean and needn't be a level. Weight in a distant band can pull a mark far out, and the centre too.", "Densities of states are of both spins, and are converged to about 5%, except beside narrow peaks and in dips. Those at the Fermi level are averaged over about 0.1 eV, so beside a steep edge they take in its tail.", "These states are calculated without spin–orbit coupling, which would split Au 5d."], "caution": "Some of these results are doubtful; see the notes after them.", "values": {"filled_shells": {"Ni 3d": {"electrons_per_atom": 9.0, "centre_eV": -0.88, "lower_mark_eV": -2.7, "upper_mark_eV": -0.4}, "Ag 4d": {"electrons_per_atom": 9.9, "centre_eV": -4.56, "lower_mark_eV": -6.3, "upper_mark_eV": -2.8}, "Au 5d": {"electrons_per_atom": 9.8, "centre_eV": -4.34, "lower_mark_eV": -6.3, "upper_mark_eV": -2.4}}, "states_at_the_fermi_level_per_eV_per_atom": 0.32, "mean_states_per_eV_per_atom_in_ranges_from_the_fermi_level": {"−1.5 to 0 eV": 0.58, "−0.3 to 0 eV": 0.4, "0 to 0.3 eV": 0.3, "0 to 1.5 eV": 0.27}, "shares_at_the_fermi_level_percent": {"Au 5d": 21, "Ni 3d": 21, "Ag 4d": 2, "the rest": 55}, "states_at_the_fermi_level_per_eV_per_atom_of_its_element": {"Ni 3d": 1.06, "Ag 4d": 0.038, "Au 5d": 0.09}}, "structure": {"cell": {"a": 4.091, "c": 16.29}, "sites": [["Ni", "1a", 0, 0, 0], ["Ag", "1b", 0, 0, 0.5], ["Ag", "2g", 0, 0, 0.2447], ["Au", "1c", 0.5, 0.5, 0], ["Au", "1d", 0.5, 0.5, 0.5], ["Au", "2h", 0.5, 0.5, 0.2447], ["Au", "4i", 0, 0.5, 0.1171], ["Au", "4i", 0, 0.5, 0.3723]], "relaxed_in": "r²SCAN", "starting_structure": "a calculated one from the Alexandria database"}, "ground_state": {"method": "r²SCAN", "program": "our DFT code", "energy_above_hull_meV_per_atom": 29, "magnetic_order": "antiferromagnetic", "kind_of_order_is_decided_in_this_method": false}, "notes_on_the_results": {"notes": ["Within 1.5 eV of the Fermi level the density of states, per eV and atom and averaged over about 0.1 eV, is highest (0.93) at −0.70 eV. It stays above half of that from −1.28 to −0.23 eV. Within 1.5 eV of the Fermi level it is lowest (0.24) at +1.20 eV.", "The rest of the states lies in shells that aren't named, such as most elements' outer s, or in no orbital, as between the atoms. At the Fermi level it is so large that the named shells are a poor description. Most metals' empty p shells aren't projected on, so their neighbours' counts and shares take in part of that weight.", "The remaining notes are on the crystal's structure and ground state.", "The magnetic order is undecided, since the lowest states are too close to rank with confidence. Only some starts reach its moments, and DFT often gives such a metal moments that the real one lacks, so this one's may not be real."]}, "run_times": {"this_property": ["Our DFT code, r²SCAN single point with density of states, 2 runs (32 atoms, 576-point k-mesh for the density of states, spin-polarised): 5.5 min (108 k-points) and 15 min (324 k-points) on 16 vCPUs (Intel Xeon)."]}}